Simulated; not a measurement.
{"formula": "Zn2Ga8Sn", "space_group": "Cmmm", "property": "plasma frequency and Fermi velocity", "method": {"name": "r²SCAN", "program": "The DFT code and BoltzTraP2 26.3.1", "known_error": "In our tests on 28 metals, its plasma frequencies missed the measured ones by 13% in the median and were mostly too high, most of all in the magnets Fe and FeSn, at 1.7 and 2.6 times the measured."}, "notes": ["BoltzTraP2 interpolated the bands from 5468 irreducible k-points. The sums over the Fermi surface are at 300 K, without spin–orbit coupling. The plasma frequency is Drude's, unscreened. All electrons are taken to have one mean free path λ, which isn't calculated. Correlations that make electrons heavier are left out.", "The remaining notes are on the crystal's structure and ground state.", "r²SCAN puts grey tin, the reference for Sn, about 0.1 eV per atom too far below white tin, the metal (against the real difference in Mehl et al., arXiv:2010.07168). So a metal's formation energy can be about 0.1 eV too high for each Sn atom, as our fit to measured intermetallics also finds, with a wide scatter. That changes its energy above the hull only where elemental Sn is a competing phase."], "structure": {"cell": {"a": 8.215, "b": 13.801, "c": 3.91}, "sites": [["Zn", "4i", 0, 0.1524, 0], ["Ga", "4g", 0.1947, 0, 0], ["Ga", "4j", 0, 0.2773, 0.5], ["Ga", "8q", 0.2235, 0.1361, 0.5], ["Sn", "2c", 0.5, 0, 0.5]], "relaxed_in": "r²SCAN", "starting_structure": "a calculated one from the Alexandria database"}, "values": {"plasma_frequency_eV": 6.13, "rms_fermi_velocity_1e5_m_per_s": 9.09, "resistivity_times_mean_free_path_1e-16_ohm_m2": 12.6, "lowest_plasma_frequency_eV": 5.76, "highest_plasma_frequency_eV": 6.52, "resistivity_times_mean_free_path_along_best_axis_1e-16_ohm_m2": 10.7, "resistivity_times_mean_free_path_along_worst_axis_1e-16_ohm_m2": 14.5}, "ground_state": {"method": "r²SCAN", "program": "dft", "energy_above_hull_meV_per_atom": 124, "magnetic_order": "none"}, "notes_on_the_results": {"notes": ["The plasma frequency is 6.52 eV along c, 6.09 along a and 5.76 along b, with a root mean square of 6.13. On their own k-mesh, these sums have 0.35 states per eV and atom at the Fermi level.", "The resistivity times λ is 10.7 × 10⁻¹⁶ Ω m² along c, 13.2 along a and 14.5 along b, with a harmonic mean of 12.6.", "The remaining notes are on the crystal's structure and ground state.", "The crystal's relaxation began in space group C2/m with 11 atoms in the primitive cell, and ended within 0.03 Å of the higher symmetry of space group Cmmm."]}, "run_times": {"this_property": ["r²SCAN single point with band energies, 11 runs (11 atoms, 224 k-points): from 12 s (bands at 320 k-points) to 1.9 min (bands at 1,954 k-points) on 16 vCPUs, summing to 6.9 min.", "BoltzTraP2, band interpolation and Boltzmann transport, 4 runs (11 atoms, 8 bands): from 14 s (109 irreducible k-points) to 28 s (1,954 irreducible k-points) on 4 vCPUs (Intel Xeon), summing to 88 s.", "BoltzTraP2, band interpolation and Boltzmann transport (11 atoms, 8 bands, 5,468 irreducible k-points): 77 s on 32 vCPUs (AMD EPYC).", "Together these used 2.6 vCPU-hours."]}}